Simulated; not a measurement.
{"material": "amorphous SiO₂/largely crystalline HfO₂ with an oxide layer of 75% Th and 25% B", "family": "dipole layers between amorphous silica and largely crystalline hafnia", "design": {"dopant": "B", "codopant": "Th", "share": 75}, "added_cations_1e14_per_cm2": {"B": 1.81, "Th": 5.44}, "method": "Learned potentials made this structure. NEP89 quenched the two films, and PET-MAD relaxed them, and then, with every mass set to 25 u, melted the middle of the stack at 5000 K, held it at 3200 K for 4.5 ps, cooled it to 1400 K in 9 ps and then to 100 K, and relaxed it. r²SCAN at 500 eV (PAW, Γ point, dipole correction) then relaxed it for up to 12 steps, towards 0.12 eV/Å. Atoms tagged 0 stayed where the potentials put them, and those tagged 2 moved as one body. The undoped stacks' and crystalline oxides' values were calculated beforehand in the DFT code, with the same PAW files. A threshold shift is the vacuum step of a blank, which is the same stack with a layer of HfO₂, less this stack's.", "check_against_measurements": "This method missed its check: for six elements, differences between mean shifts were 0.32 V off, where 0.25 was allowed and predicting no change gives 0.44. That supports a large change's direction, and not its size. The other quantities are unchecked. No measured shift was compared for B. No measured shift was compared for Th.", "limits": "There is no silicon channel, gate metal or fixed charge, and the layer was put at the interface by hand. The potentials have no explicit long-range electrostatics. PET-MAD's energies favour large dipoles more than r²SCAN's do, so it probably exaggerates differences between layers. The slab's free faces can set its gap. The melt's height is fixed by an assumed volume for each oxide, which the added thickness mostly repeats.", "note": "This is one small glass. Its step scatters from glass to glass by 0.6 to 1.2 V, depending on the layer, so only the mean of many is a prediction. A state's shares are as the DFT code divides it among the atoms, and another division would give other shares.", "zero_of_the_shifts": "The blank only adds HfO₂ to HfO₂, which should shift nothing, yet its vacuum step lies 0.26 ± 0.05 V from that of the stack with no layer, for an unknown cause. So the zero of these shifts is unsure by about that much, and those from the blank were mostly more negative than the measured ones.", "threshold_shift_of_all_cells_V": {"mean": -0.376, "standard_error": 0.064, "cells": 128, "mean_from_the_stack_with_no_layer": -0.111}, "r2SCAN": {"vacuum_step_hafnia_less_silica_eV": -1.924, "slab_gap_eV": 3.993, "highest_filled_state_shares": {"O": 0.93, "Si": 0.04, "Hf": 0.0, "B": 0.0, "Th": 0.03}, "lowest_empty_state_shares": {"O": 0.39, "Si": 0.01, "Hf": 0.4, "B": 0.0, "Th": 0.2}, "threshold_shift_V": 0.029, "largest_force_left_eV_per_angstrom": 0.107, "dopants": {"B": {"effective_coordination_number": 2.97, "oxygen_bond_angstrom": 1.364, "share_of_its_oxygens_on_Si": 0.5, "share_of_its_oxygens_on_Hf": 0.0}, "Th": {"effective_coordination_number": 4.97, "oxygen_bond_angstrom": 2.302, "share_of_its_oxygens_on_Si": 0.67, "share_of_its_oxygens_on_Hf": 0.33}}, "Si_O_Si_bridges": 38, "oxygens_on_one_Si": 20, "O_O_bonds": 0}, "structure_from_the_learned_potentials": {"cell_angstrom": [10.5, 10.5, 30.0], "elements": "O O O O Si Si O Si Si Si Si O O Si O O O O Si O O O Si O O O Si Si O Si Si Si Si O O O O Si O O O Si O Si O O O O Si O O O O O O Si Si O Si O O O O O Si O O O O Si O O Hf O O O O O O O O O O O O O O Hf O Hf O Hf O O Hf O O O O O Hf Hf O Hf O O O O O Hf O Hf Hf Hf O Hf O Hf O Hf O O O O O O Hf Hf Hf O Hf O O O Hf Hf Hf O O O O Hf Hf O B O O Th B O O Th O Th O Th O O O O O O O O O Th Th", "tags": "11100110101111110100100100100100010101110111101110000011010011101010010111211112112221122211221212112121222222211222121212121112221211212112111211111111111111111111111", "positions_angstrom": [[1.685, 3.122, 10.728], [9.831, 6.206, 13.961], [0.624, 8.173, 14.964], [1.158, 9.436, 7.56], [10.282, 9.322, 8.367], [6.105, 3.782, 13.99], [1.38, 1.697, 13.4], [3.871, 9.848, 6.875], [2.462, 3.403, 15.824], [7.702, 5.45, 6.826], [4.146, 0.107, 9.805], [3.852, 6.822, 11.107], [1.303, 5.758, 11.177], [1.695, 7.953, 16.241], [3.808, 10.09, 15.607], [10.021, 7.989, 12.306], [6.388, 6.367, 6.627], [10.356, 0.042, 12.105], [8.786, 3.986, 9.219], [4.925, 8.612, 6.705], [10.225, 4.548, 9.562], [4.45, 1.598, 9.196], [5.206, 7.167, 7.388], [8.092, 9.334, 11.218], [5.641, 7.363, 8.953], [8.546, 9.056, 5.787], [2.68, 6.065, 12.011], [4.771, 2.083, 7.683], [7.656, 3.997, 6.092], [1.234, 4.518, 10.129], [1.164, 9.407, 5.949], [3.706, 4.853, 8.283], [9.131, 0.048, 6.19], [4.817, 4.967, 9.5], [3.899, 6.18, 7.347], [8.029, 3.558, 10.586], [9.299, 10.493, 7.819], [8.044, 2.691, 11.957], [6.216, 9.638, 12.955], [3.236, 4.719, 12.641], [9.624, 7.906, 7.906], [9.719, 9.312, 11.372], [1.986, 7.095, 13.118], [6.747, 10.248, 11.534], [5.644, 10.066, 10.357], [0.422, 7.996, 5.54], [3.271, 0.363, 11.105], [6.462, 6.38, 11.251], [5.191, 6.402, 10.227], [3.931, 3.467, 7.451], [6.352, 2.299, 7.551], [4.395, 0.877, 6.64], [0.125, 0.099, 5.483], [2.744, 9.601, 5.69], [9.534, 2.424, 12.459], [10.392, 1.244, 13.177], [9.46, 7.758, 6.27], [7.548, 3.796, 13.109], [7.792, 2.586, 6.897], [8.871, 6.288, 6.05], [5.248, 2.815, 13.074], [7.24, 1.297, 11.736], [2.739, 7.821, 18.964], [8.246, 1.367, 5.907], [6.579, 9.277, 14.513], [8.867, 2.793, 8.108], [9.71, 0.689, 14.535], [2.251, 5.004, 8.982], [7.91, 5.144, 8.432], [0.44, 7.316, 13.526], [3.472, 9.816, 8.462], [10.445, 9.248, 9.948], [1.915, 2.653, 19.107], [5.648, 5.979, 20.71], [1.452, 9.52, 24.514], [5.186, 6.956, 18.453], [10.324, 7.246, 18.627], [6.017, 3.339, 15.567], [3.106, 6.042, 20.81], [6.694, 6.022, 24.517], [3.197, 9.555, 20.841], [6.025, 0.978, 18.435], [1.766, 7.77, 22.697], [9.509, 9.525, 24.464], [9.506, 6.029, 24.472], [7.765, 8.127, 14.473], [0.594, 4.238, 18.796], [5.547, 0.772, 24.086], [4.296, 4.279, 22.504], [8.138, 6.026, 22.995], [5.617, 9.421, 20.019], [4.375, 7.646, 20.267], [4.296, 0.772, 22.499], [7.022, 4.274, 22.701], [6.991, 5.916, 19.19], [7.021, 0.774, 22.701], [9.785, 2.594, 16.756], [4.252, 6.032, 24.462], [8.382, 5.987, 20.863], [1.316, 6.55, 16.901], [5.55, 4.274, 24.089], [4.599, 0.707, 20.358], [7.02, 7.774, 22.704], [4.459, 4.291, 20.376], [1.769, 0.772, 22.697], [9.548, 0.774, 22.511], [9.508, 2.524, 24.466], [6.695, 9.524, 24.517], [1.767, 4.276, 22.692], [2.884, 9.522, 22.981], [4.253, 9.525, 24.454], [9.86, 0.83, 20.419], [1.947, 9.682, 19.128], [0.304, 0.772, 24.092], [9.548, 4.276, 22.512], [5.546, 7.773, 24.09], [3.269, 7.786, 15.837], [0.304, 4.273, 24.093], [0.702, 0.876, 18.743], [0.302, 7.771, 24.095], [0.415, 6.038, 20.679], [1.45, 6.019, 24.515], [8.379, 9.679, 20.74], [1.451, 2.526, 24.508], [0.38, 9.443, 20.38], [3.171, 2.521, 20.769], [7.149, 2.618, 19.235], [2.887, 6.024, 22.984], [8.136, 9.524, 22.993], [4.254, 2.524, 24.453], [9.795, 4.291, 20.412], [6.695, 2.523, 24.513], [3.298, 0.71, 18.852], [0.443, 2.538, 20.65], [8.139, 2.523, 22.992], [9.548, 7.718, 20.394], [2.886, 2.525, 22.979], [5.695, 2.474, 20.603], [8.403, 2.493, 20.864], [9.549, 7.771, 22.511], [7.84, 7.774, 19.16], [1.636, 6.019, 19.05], [7.358, 9.747, 18.918], [4.296, 7.772, 22.501], [10.237, 3.758, 16.213], [8.482, 9.337, 17.22], [1.342, 9.296, 17.112], [5.111, 5.885, 16.392], [4.127, 8.812, 15.487], [3.061, 4.419, 18.936], [6.539, 0.116, 15.41], [7.796, 6.402, 12.921], [3.351, 2.466, 14.837], [4.838, 1.435, 16.259], [8.546, 0.977, 18.818], [9.266, 6.972, 16.602], [9.509, 4.883, 16.329], [7.228, 6.152, 17.068], [5.352, 8.289, 15.124], [2.547, 2.441, 17.15], [5.787, 4.173, 18.682], [3.365, 4.734, 16.069], [6.061, 5.455, 14.153], [0.933, 3.776, 15.501], [8.315, 4.286, 18.996], [9.958, 0.454, 16.664], [3.135, 2.401, 12.277]]}, "structure_after_r2SCAN": {"cell_angstrom": [10.5, 10.5, 30.0], "elements": "O O O O Si Si O Si Si Si Si O O Si O O O O Si O O O Si O O O Si Si O Si Si Si Si O O O O Si O O O Si O Si O O O O Si O O O O O O Si Si O Si O O O O O Si O O O O Si O O Hf O O O O O O O O O O O O O O Hf O Hf O Hf O O Hf O O O O O Hf Hf O Hf O O O O O Hf O Hf Hf Hf O Hf O Hf O Hf O O O O O O Hf Hf Hf O Hf O O O Hf Hf Hf O O O O Hf Hf O B O O Th B O O Th O Th O Th O O O O O O O O O Th Th", "tags": "11100110101111110100100100100100010101110111101110000011010011101010010111211112112221122211221212112121222222211222121212121112221211212112111211111111111111111111111", "positions_angstrom": [[1.635, 3.104, 10.705], [9.824, 6.185, 13.817], [0.512, 8.242, 14.806], [1.158, 9.436, 7.56], [10.282, 9.322, 8.367], [6.026, 3.695, 13.956], [1.274, 1.599, 13.462], [3.871, 9.848, 6.875], [2.26, 3.5, 15.695], [7.702, 5.45, 6.826], [4.126, 0.11, 9.793], [3.822, 6.823, 11.073], [1.28, 5.752, 11.159], [1.549, 8.029, 16.1], [3.647, 10.146, 15.191], [9.979, 8.003, 12.227], [6.388, 6.367, 6.627], [10.271, 0.081, 12.001], [8.786, 3.986, 9.219], [4.925, 8.612, 6.705], [10.219, 4.557, 9.544], [4.45, 1.598, 9.196], [5.206, 7.167, 7.388], [8.069, 9.336, 11.087], [5.641, 7.363, 8.953], [8.546, 9.056, 5.787], [2.664, 6.053, 11.978], [4.771, 2.083, 7.683], [7.656, 3.997, 6.092], [1.222, 4.514, 10.108], [1.164, 9.407, 5.949], [3.706, 4.853, 8.283], [9.131, 0.048, 6.19], [4.817, 4.957, 9.495], [3.899, 6.18, 7.347], [8.0, 3.624, 10.59], [9.299, 10.493, 7.819], [8.024, 2.687, 11.912], [6.235, 9.689, 12.876], [3.209, 4.7, 12.604], [9.624, 7.906, 7.906], [9.681, 9.315, 11.298], [1.972, 7.098, 13.078], [6.752, 10.254, 11.438], [5.625, 10.058, 10.303], [0.422, 7.996, 5.54], [3.256, 0.364, 11.098], [6.423, 6.356, 11.227], [5.159, 6.402, 10.203], [3.931, 3.467, 7.451], [6.352, 2.299, 7.551], [4.395, 0.877, 6.64], [0.125, 0.099, 5.483], [2.744, 9.601, 5.69], [9.532, 2.48, 12.387], [10.283, 1.233, 13.115], [9.46, 7.758, 6.27], [7.482, 3.713, 13.109], [7.792, 2.586, 6.897], [8.871, 6.288, 6.05], [5.188, 2.682, 13.068], [7.248, 1.301, 11.63], [2.522, 7.899, 18.812], [8.246, 1.367, 5.907], [6.486, 9.259, 14.423], [8.867, 2.793, 8.108], [9.438, 0.674, 14.374], [2.251, 5.004, 8.982], [7.91, 5.144, 8.432], [0.407, 7.323, 13.409], [3.472, 9.816, 8.462], [10.49, 9.219, 9.931], [1.675, 2.737, 18.936], [5.43, 6.053, 20.548], [1.232, 9.592, 24.328], [4.972, 7.041, 18.29], [10.112, 7.289, 18.469], [5.925, 3.267, 15.536], [2.891, 6.112, 20.628], [6.474, 6.093, 24.33], [2.98, 9.652, 20.665], [5.803, 1.046, 18.272], [1.546, 7.841, 22.511], [9.29, 9.596, 24.278], [9.286, 6.1, 24.285], [7.648, 8.081, 14.438], [0.372, 4.325, 18.621], [5.327, 0.844, 23.899], [4.077, 4.351, 22.318], [7.919, 6.097, 22.808], [5.403, 9.487, 19.836], [4.174, 7.725, 20.076], [4.077, 0.844, 22.312], [6.802, 4.346, 22.515], [6.786, 5.998, 19.034], [6.801, 0.845, 22.514], [9.63, 2.685, 16.501], [4.032, 6.104, 24.276], [8.169, 6.053, 20.69], [1.144, 6.637, 16.758], [5.331, 4.345, 23.902], [4.382, 0.782, 20.156], [6.801, 7.845, 22.517], [4.247, 4.364, 20.191], [1.55, 0.844, 22.51], [9.329, 0.845, 22.324], [9.288, 2.595, 24.279], [6.475, 9.595, 24.33], [1.547, 4.347, 22.505], [2.664, 9.593, 22.794], [4.034, 9.596, 24.267], [9.63, 0.91, 20.234], [1.737, 9.756, 18.975], [0.084, 0.843, 23.905], [9.328, 4.347, 22.325], [5.326, 7.844, 23.903], [3.125, 7.875, 15.716], [0.085, 4.344, 23.906], [0.494, 0.944, 18.599], [0.082, 7.842, 23.909], [0.204, 6.116, 20.521], [1.231, 6.09, 24.329], [8.153, 9.781, 20.552], [1.231, 2.597, 24.322], [0.152, 9.508, 20.209], [2.952, 2.567, 20.581], [6.926, 2.695, 19.044], [2.667, 6.095, 22.797], [7.917, 9.595, 22.806], [4.034, 2.596, 24.266], [9.579, 4.377, 20.232], [6.475, 2.595, 24.326], [3.109, 0.754, 18.629], [0.213, 2.622, 20.478], [7.919, 2.595, 22.805], [9.339, 7.8, 20.214], [2.666, 2.596, 22.792], [5.48, 2.552, 20.421], [8.173, 2.557, 20.678], [9.329, 7.842, 22.324], [7.614, 7.851, 19.032], [1.435, 6.091, 18.891], [7.155, 9.821, 18.727], [4.076, 7.843, 22.314], [10.047, 3.868, 15.966], [8.381, 9.376, 17.109], [1.18, 9.375, 16.957], [4.945, 5.95, 16.233], [3.96, 8.858, 15.205], [2.844, 4.474, 18.771], [6.403, 0.028, 15.418], [7.762, 6.288, 12.873], [3.216, 2.587, 14.746], [4.637, 1.429, 16.097], [8.336, 1.066, 18.609], [9.076, 7.054, 16.441], [9.274, 4.964, 16.078], [7.041, 6.245, 16.931], [5.173, 8.29, 14.861], [2.224, 2.49, 16.979], [5.569, 4.267, 18.517], [3.17, 4.803, 16.011], [5.955, 5.364, 14.079], [0.765, 3.926, 15.285], [8.099, 4.358, 18.824], [9.784, 0.553, 16.505], [3.016, 2.362, 12.274]]}, "run_times": ["melt and quench of 2 cells with the learned potential PET-MAD, 64 runs (167 atoms): 2,367 to 5,486 s each on 4 vCPUs (AMD EPYC, Intel Xeon).", "r²SCAN relaxation, 128 runs (167 atoms): 151 to 1,305 s each on 16 vCPUs (AMD EPYC, Intel Xeon).", "HSE06 single point, 4 runs (167 atoms): 779 to 1,494 s each on 16 vCPUs (AMD EPYC, Intel Xeon)."]}